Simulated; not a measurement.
{"formula": "Co2TiSi", "space_group": "Fm-3m", "property": "phonon spectrum", "method": {"name": "harmonic phonons by finite displacements in r²SCAN", "program": "The DFT code for the forces and phonopy 4.13 for the interpolation, with our own scripts for the force constants and sums", "known_error": "In our tests on crystals that r²SCAN makes magnetic metals, the highest optical frequency at Γ, without any longitudinal shift, was typically 4% from the measured one and at worst 19% (12 crystals), but it gave a stable ferromagnet (hcp Co) a large imaginary mode in two programs."}, "notes": ["The force constants are from frozen waves at 6 distinct wavevectors, on a superlattice that is at least 11 Å across.", "The electrons are smeared by 0.15 eV, which weakens any anomaly that comes from the Fermi surface.", "The sums over the modes are given whether or not the crystal survives to each temperature, and leave out anharmonicity, thermal expansion, the electrons' part and the spins' part.", "The k-points can move a metal's low modes far: in our tests a denser mesh raised one by half in one metal, and made a large imaginary one real in another.", "The spectrum is that of this magnetic state, and weak moments that the real metal lacks could hide an instability.", "An instability that the Fermi surface causes between the calculated wavevectors could be missed, as could a weak one to a uniform strain.", "The Debye temperature is that of a Debye spectrum with the same mean frequency, and can lie far from the usual one, which rests on the sound waves.", "The dispersion's lines are in the reciprocal axes of the conventional cell, and run from Γ up to the wave that doubles the primitive cell. A point with * is interpolated, which is least sure for the lowest branches, and can make a real mode imaginary.", "The remaining notes are on the crystal's structure and ground state.", "r²SCAN can give a metal moments that are too large, or that the real one lacks, and can choose the wrong order."], "structure": {"cell": {"a": 5.714}, "sites": [["Co", "8c", 0.25, 0.25, 0.25], ["Ti", "4a", 0, 0, 0], ["Si", "4b", 0.5, 0.5, 0.5]], "relaxed_in": "r²SCAN", "starting_structure": "a calculated one from the Materials Project"}, "values": {"has_imaginary_modes": false, "highest_frequency_cm-1": 403, "optical_frequencies_at_gamma_cm-1": [242, 242, 242, 279, 279, 279, 328, 328, 328], "frequencies_at_zone_boundary_cm-1": {"L": [157, 157, 192, 192, 215, 239, 301, 301, 320, 321, 321, 341], "X": [186, 186, 196, 196, 201, 231, 253, 262, 262, 360, 360, 403]}, "dispersion_cm-1": {"(ζ, 0, 0)": {"ζ = 0": [0, 0, 0, 242, 242, 242, 279, 279, 279, 328, 328, 328], "ζ = 1/4*": [66, 66, 99, 234, 234, 238, 279, 279, 303, 323, 334, 334], "ζ = 1/2": [123, 123, 177, 216, 216, 226, 275, 275, 284, 346, 346, 366], "ζ = 3/4*": [167, 167, 203, 203, 209, 230, 250, 267, 267, 356, 356, 396], "ζ = 1": [186, 186, 196, 196, 201, 231, 253, 262, 262, 360, 360, 403]}, "(ζ, ζ, 0)": {"ζ = 0": [0, 0, 0, 242, 242, 242, 279, 279, 279, 328, 328, 328], "ζ = 1/4*": [77, 91, 141, 226, 227, 235, 277, 293, 309, 322, 330, 338], "ζ = 1/2": [132, 161, 200, 206, 218, 226, 263, 292, 310, 324, 350, 359], "ζ = 3/4*": [172, 191, 196, 198, 202, 234, 243, 270, 286, 346, 359, 388], "ζ = 1": [186, 186, 196, 196, 201, 231, 253, 262, 262, 360, 360, 403]}, "(ζ, ζ, ζ)": {"ζ = 0": [0, 0, 0, 242, 242, 242, 279, 279, 279, 328, 328, 328], "ζ = 1/8*": [53, 53, 92, 235, 238, 238, 283, 283, 291, 328, 328, 330], "ζ = 1/4*": [98, 98, 169, 222, 226, 226, 291, 291, 312, 327, 327, 334], "ζ = 3/8*": [136, 136, 207, 207, 214, 222, 298, 298, 320, 324, 324, 339], "ζ = 1/2": [157, 157, 192, 192, 215, 239, 301, 301, 320, 321, 321, 341]}}, "density_of_states": {"bin_width_cm-1": 25, "percent_of_modes": [0, 0, 0, 1, 2, 4, 7, 12, 17, 9, 8, 11, 6, 12, 9, 3, 0]}, "mean_frequency_cm-1": 253, "mean_frequency_by_element_cm-1": {"Co": 209, "Ti": 280, "Si": 314}, "debye_temperature_of_the_mean_frequency_K": 485, "widest_gap_cm-1": 0, "zero_point_energy_meV_per_atom": 47.0, "vibrational_free_energy_meV_per_atom": {"50 K": 47, "100 K": 46, "200 K": 36, "298 K": 17, "600 K": -83, "1000 K": -272}, "vibrational_entropy_J_per_K_mol_atoms": {"50 K": 0.6, "100 K": 4.4, "200 K": 14.6, "298 K": 22.8, "600 K": 39.0, "1000 K": 51.5}, "isochoric_heat_capacity_J_per_K_mol_atoms": {"50 K": 2.1, "100 K": 9.9, "200 K": 18.9, "298 K": 21.9, "600 K": 24.1, "1000 K": 24.6}, "isochoric_specific_heat_at_298_K_J_per_g_K": 0.452, "mean_on_site_force_constant_N_per_m": {"Co": 160, "Ti": 234, "Si": 168}, "rms_displacement_along_one_axis_at_298_K_Å": {"Co": 0.062, "Ti": 0.056, "Si": 0.062}, "rms_displacement_along_one_axis_at_0_K_Å": {"Co": 0.038, "Ti": 0.037, "Si": 0.045}}, "ground_state": {"method": "r²SCAN", "program": "dft", "energy_above_hull_meV_per_atom": 0, "magnetic_order": "ferromagnetic"}, "notes_on_the_results": {"notes": ["The zone's boundary is listed only where a wave doubles the cell. The softest mode there has 76% of its kinetic energy on Co and 24% on Ti, and moves the atoms mostly across the wavevector. Co moves furthest.", "The spectrum has no gap wider than 6 cm⁻¹.", "The forces are those of its calculated ferromagnetic order at 0 K."]}, "run_times": {"this_property": ["r²SCAN single point (4 atoms, 3,456 k-points, spin-polarised): 7 s on 4 vCPUs (AMD EPYC).", "r²SCAN single point, 11 runs (spin-polarised): from 35 s (4 atoms, 3,456 k-points) to 3.1 min (16 atoms, 864 k-points) on 16 vCPUs (AMD EPYC), summing to 22 min.", "phonopy, phonon spectrum and thermal properties from given force constants (4 atoms): 2 s on 4 vCPUs (AMD EPYC).", "phonopy, phonon density of states from given force constants (4 atoms): 2 s on 4 vCPUs (AMD EPYC).", "phonopy, phonon dispersion from given force constants (4 atoms): 1 s on 4 vCPUs (AMD EPYC).", "Together these used 5.9 vCPU-hours."]}}